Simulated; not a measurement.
{"formula": "MgPd2Au2", "space_group": "C2/m", "property": "band gap", "method": {"name": "HSE06, without phonons or spin–orbit coupling", "program": "dft", "known_error": "In our tests HSE06 closed several narrow gaps, of up to 0.3 eV, and an optical one of 0.75 eV. A zero can also be false where the real crystal has a lower symmetry."}, "structure": {"cell": {"a": 8.96, "b": 4.017, "c": 9.013, "beta": 90}, "sites": [["Mg", "4i", 0.2463, 0, 0.2458], ["Pd", "4i", 0.3512, 0, 0.9491], ["Pd", "4i", 0.4509, 0, 0.6512], ["Au", "4i", 0.053, 0, 0.8513], ["Au", "4i", 0.15, 0, 0.5498]], "relaxed_in": "r²SCAN", "starting_structure": "a calculated one from the Alexandria database"}, "values": {"band_gap_eV": 0.0, "band_gap_with_spin_orbit_eV": null}, "ground_state": {"method": "r²SCAN", "program": "dft", "energy_above_hull_meV_per_atom": 41, "band_gap_eV": 0.0, "band_gap_with_spin_orbit_eV": 0.0, "magnetic_order": "none"}, "notes_on_the_results": {"notes": ["HSE06 with spin–orbit coupling wasn't run, since so plain a metal would have no gap with it either."]}, "run_times": {"this_property": ["HSE06 single point with band energies (10 atoms, 108 k-points, bands at 8 k-points): 38 s on 16 vCPUs (AMD EPYC)."]}}